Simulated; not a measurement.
{"formula": "Pd5In6", "space_group": "Immm", "property": "Bader charges", "method": {"name": "r²SCAN, with Bader's analysis of the density", "program": "our DFT code", "known_error": "In our tests on over 100 crystals, our DFT code's and VASP's mean charges of an element differed by 0.01 e in the median, and by about 0.3 e at most, in perchlorates, where our DFT code's match a calculation with all the electrons."}, "notes": ["Sites are numbered by element in the order of the structure's list, and are given only where an element's atoms differ by 0.05 e or more.", "A Bader charge is not an oxidation state: in a salt it's usually smaller, and in an alloy it also counts how the atoms share the space.", "Our own script averages the atoms' charges, and gives any maximum of the density on a bond between two like atoms of a non-metal or metalloid to those atoms.", "Electrons between the atoms, as in an electride, count as an atom's unless the density has a maximum there."], "structure": {"cell": {"a": 4.565, "b": 6.582, "c": 13.592}, "sites": [["Pd", "2a", 0, 0, 0], ["Pd", "4i", 0, 0, 0.3304], ["Pd", "4j", 0.5, 0, 0.1683], ["In", "4h", 0, 0.2379, 0.5], ["In", "8l", 0, 0.2554, 0.1619]], "relaxed_in": "r²SCAN", "starting_structure": "a calculated one from the Alexandria database"}, "values": {"mean_charges_e": {"Pd": -0.66, "In": 0.55}, "charges_of_unlike_sites_e": {"Pd1": -0.75, "Pd2": -0.73, "Pd3": -0.55, "In1": 0.5, "In2": 0.57}, "mean_basin_volumes_Å3": {"Pd": 19.0, "In": 18.2}}, "ground_state": {"method": "r²SCAN", "program": "our DFT code", "energy_above_hull_meV_per_atom": 22, "magnetic_order": "none"}, "run_times": {"this_property": ["Our DFT code, r²SCAN single point with Bader charges (11 atoms, 480 k-points): 42 s on 4 vCPUs (AMD EPYC)."]}}